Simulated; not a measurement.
{"formula": "HfTaFe2", "space_group": "Fm-3m", "property": "magnetic ground state among collinear orders", "method": {"name": "r²SCAN", "program": "dft", "known_error": "On metals of V to Ni other than oxides and halides in our tests, it told rightly whether a magnet has a net moment or is an antiferromagnet in 82 of 96, made strong magnets' net moments 14% too large on average, and gave moments to 13 of 22 that have no magnetic order. Its competing phases and elements may have used any of our builds. Put on one zero, their energies agreed within 0.13 meV per atom in nine of ten, but about one magnetic run in fifty ended in another state."}, "notes": ["The moments are spins alone, and a site's is that within a sphere whose radius is about 0.4 of its atom's shortest bond.", "The values with spin–orbit coupling rest on a further run, with no atom moved and the spins started along c. All the others leave it out.", "r²SCAN puts the magnetic metals Cr, Fe and Co too low in energy beside many of their compounds, so one that has been made can seem unstable, most of all where that element is among its competing phases.", "Plain r²SCAN's moments in the antiferromagnetic metals that we tested were about right where the measured ones are large, but 1 to 2 μB too high where those are about 2 μB or less. Plain r²SCAN also gives moments, small or large, to many metals that have no magnetic order."], "caution": "Some of these results are doubtful; see the notes after them.", "values": {"magnetic_order": "antiferromagnetic", "kind_of_order_is_decided_in_this_method": true, "net_moment_μB_per_formula_unit": 0.0, "site_moments_μB": {"Fe": [1.43, -1.43]}, "with_spin_orbit": {"sizes_of_spin_moments_μB": {"Fe": 1.43}}, "without_it_on_the_same_k_points": {"sizes_of_spin_moments_μB": {"Fe": 1.43}}, "list_of_orders": [{"order": "the ground state's order (spins opposed in 1/3 of the Fe–Fe pairs at 3.10 Å)", "energy_meV_per_magnetic_atom": -8.7}, {"order": "parallel spins", "energy_meV_per_magnetic_atom": 0}, {"order": "spins opposed in 2/3 of the Fe–Fe pairs at 3.10 Å", "energy_meV_per_magnetic_atom": 69}, {"order": "spins opposed in half of the Fe–Fe pairs at 3.10 Å", "energy_meV_per_magnetic_atom": 101}, {"order": "spins opposed in all of the Fe–Fe pairs at 3.10 Å", "energy_meV_per_magnetic_atom": 138}]}, "structure": {"cell": {"a": 6.197}, "sites": [["Hf", "4a", 0, 0, 0], ["Ta", "4b", 0.5, 0.5, 0.5], ["Fe", "8c", 0.25, 0.25, 0.25]], "relaxed_in": "r²SCAN", "starting_structure": "a calculated one from the Alexandria database"}, "ground_state": {"method": "r²SCAN", "program": "dft", "energy_above_hull_meV_per_atom": 114}, "notes_on_the_results": {"notes": ["By their coarse meshes of k-points, the list's energies can be several meV off.", "Spins are opposed in 1/3 of the Fe–Fe pairs at 3.10 Å and in 2/3 at 4.38 Å. The spins form alternating (100) layers, 3.1 Å apart.", "This is the lowest state found from 13 collinear starts. The list's distances and energies, per Fe, are from rougher runs with fewer k-points, on the structure relaxed from parallel spins. With the two compared states relaxed and with the full k-points, this state lies 13.0 meV per Fe below parallel spins. The list leaves out further states, from +111 up.", "In its magnetic order, a distortion strains the crystal by up to 1.5%, which is averaged out in the structure that is given."]}}